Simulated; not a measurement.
{"material": "amorphous SiO₂/largely crystalline HfO₂ with an oxide layer of 75% Ti and 25% Ga", "family": "dipole layers between amorphous silica and largely crystalline hafnia", "design": {"dopant": "Ga", "codopant": "Ti", "share": 75}, "added_cations_1e14_per_cm2": {"Ga": 1.81, "Ti": 5.44}, "method": "Learned potentials made this structure. NEP89 quenched the two films, and PET-MAD relaxed them, and then, with every mass set to 25 u, melted the middle of the stack at 5000 K, held it at 3200 K for 4.5 ps, cooled it to 1400 K in 9 ps and then to 100 K, and relaxed it. r²SCAN at 500 eV (PAW, Γ point, dipole correction) then relaxed it for up to 12 steps, towards 0.12 eV/Å. Atoms tagged 0 stayed where the potentials put them, and those tagged 2 moved as one body. The undoped stacks' and crystalline oxides' values were calculated beforehand in the DFT code, with the same PAW files. A threshold shift is the vacuum step of a blank, which is the same stack with a layer of HfO₂, less this stack's.", "check_against_measurements": "This method missed its check: for six elements, differences between mean shifts were 0.32 V off, where 0.25 was allowed and predicting no change gives 0.44. That supports a large change's direction, and not its size. The other quantities are unchecked. No measured shift was compared for Ga. Measured with Ti alone, in other stacks: about +0.25 V for 1 nm of its oxide (Maeng et al., Applied Physics Letters 96, 082905, 2010).", "limits": "There is no silicon channel, gate metal or fixed charge, and the layer was put at the interface by hand. The potentials have no explicit long-range electrostatics. PET-MAD's energies favour large dipoles more than r²SCAN's do, so it probably exaggerates differences between layers. The slab's free faces can set its gap. The melt's height is fixed by an assumed volume for each oxide, which the added thickness mostly repeats.", "note": "This is one small glass. Its step scatters from glass to glass by 0.6 to 1.2 V, depending on the layer, so only the mean of many is a prediction. A state's shares are as the DFT code divides it among the atoms, and another division would give other shares.", "zero_of_the_shifts": "The blank only adds HfO₂ to HfO₂, which should shift nothing, yet its vacuum step lies 0.26 ± 0.05 V from that of the stack with no layer, for an unknown cause. So the zero of these shifts is unsure by about that much, and those from the blank were mostly more negative than the measured ones.", "threshold_shift_of_all_cells_V": {"mean": 0.003, "standard_error": 0.065, "cells": 126, "mean_from_the_stack_with_no_layer": 0.259}, "r2SCAN": {"vacuum_step_hafnia_less_silica_eV": -1.51, "slab_gap_eV": 3.438, "highest_filled_state_shares": {"O": 0.94, "Si": 0.0, "Hf": 0.01, "Ti": 0.01, "Ga": 0.04}, "lowest_empty_state_shares": {"O": 0.18, "Si": 0.0, "Hf": 0.04, "Ti": 0.79, "Ga": 0.0}, "threshold_shift_V": -0.315, "largest_force_left_eV_per_angstrom": 0.115, "dopants": {"Ga": {"effective_coordination_number": 3.69, "oxygen_bond_angstrom": 1.814, "share_of_its_oxygens_on_Si": 0.14, "share_of_its_oxygens_on_Hf": 0.29}, "Ti": {"effective_coordination_number": 4.4, "oxygen_bond_angstrom": 1.882, "share_of_its_oxygens_on_Si": 0.25, "share_of_its_oxygens_on_Hf": 0.58}}, "Si_O_Si_bridges": 44, "oxygens_on_one_Si": 8, "O_O_bonds": 0}, "structure_from_the_learned_potentials": {"cell_angstrom": [10.5, 10.5, 29.0], "elements": "O Si O O O O O O Si Si O O O Si O O O Si O O Si O O O Si Si O Si Si Si Si O O O O O O Si Si O Si O Si O O O O O Si Si O O O Si O O O Si O O Si O Si O O Si Si O O O O O Hf O O O Hf O O O O O O O O O Hf O Hf O O O O O O O Hf O O O O O Hf O Hf O O O Hf O Hf Hf Hf O O O Hf O Hf Hf O O O Hf Hf O Hf O Hf O O Hf O O O Hf O Hf Hf Hf O Hf O O O Ti Ti O Ga Ti O O O O O O O Ti O O Ti O Ti O Ga O O", "tags": "11000011000111110101000110110001100010001001010111000100100101010110100021211122221122221212212211122111121222221212111121122122212211111212211111111111111111111111111", "positions_angstrom": [[7.915, 5.743, 16.263], [0.781, 1.18, 9.471], [7.84, 9.416, 5.853], [8.157, 5.403, 7.643], [1.144, 0.239, 6.1], [3.814, 4.537, 5.84], [6.46, 8.868, 10.456], [6.689, 0.924, 9.905], [5.002, 1.686, 6.376], [2.759, 5.348, 6.803], [5.724, 2.92, 5.63], [3.316, 1.323, 12.5], [4.308, 10.36, 10.245], [3.128, 0.202, 11.365], [5.33, 5.601, 10.149], [4.474, 7.598, 11.585], [7.448, 3.324, 9.151], [0.542, 3.277, 13.867], [1.737, 1.59, 8.222], [2.758, 6.512, 13.123], [8.158, 5.497, 6.015], [0.932, 2.723, 5.902], [3.029, 6.828, 6.222], [9.397, 4.714, 10.161], [0.069, 7.949, 11.721], [9.995, 9.21, 8.906], [9.866, 8.636, 10.412], [0.166, 3.929, 10.988], [6.322, 9.556, 6.419], [4.019, 7.942, 6.837], [8.679, 4.283, 8.693], [10.121, 3.641, 12.501], [1.622, 7.649, 11.2], [1.177, 5.092, 6.702], [6.14, 9.698, 8.037], [0.122, 8.522, 5.857], [9.44, 9.513, 15.908], [4.744, 5.787, 8.699], [5.435, 4.437, 6.084], [9.903, 0.354, 8.955], [5.355, 4.321, 11.169], [5.652, 0.36, 5.759], [0.051, 3.935, 6.48], [4.072, 4.478, 12.139], [9.838, 3.474, 7.875], [5.105, 3.006, 10.26], [8.956, 8.503, 7.893], [1.73, 0.356, 10.515], [2.965, 7.842, 12.083], [6.189, 2.32, 9.276], [4.578, 7.365, 8.274], [5.369, 8.294, 6.005], [9.338, 4.465, 5.526], [6.008, 8.14, 11.819], [8.583, 6.984, 5.615], [2.973, 9.179, 6.747], [0.35, 2.537, 10.232], [1.333, 9.26, 6.704], [5.412, 1.902, 7.921], [1.566, 4.764, 11.177], [9.041, 8.372, 6.271], [2.937, 9.425, 12.457], [1.845, 1.586, 6.602], [9.799, 6.553, 12.037], [5.596, 4.886, 7.646], [2.574, 4.936, 12.468], [5.834, 10.076, 9.613], [3.397, 1.702, 6.193], [0.103, 8.828, 13.109], [3.217, 5.222, 8.386], [0.969, 8.95, 8.26], [6.674, 5.241, 5.386], [6.414, 7.779, 23.188], [4.08, 9.62, 20.035], [10.37, 6.041, 23.562], [1.161, 6.151, 19.581], [8.037, 9.594, 17.54], [1.296, 2.47, 19.804], [2.312, 9.537, 23.609], [5.117, 9.528, 23.558], [2.631, 4.281, 21.785], [10.411, 4.292, 21.598], [3.804, 8.018, 17.982], [3.908, 2.486, 19.933], [2.313, 6.031, 23.603], [7.886, 0.782, 21.797], [6.412, 0.78, 23.185], [7.558, 9.533, 23.615], [0.293, 4.27, 19.512], [10.417, 0.784, 21.601], [6.46, 9.467, 18.992], [10.362, 2.544, 23.552], [2.636, 0.782, 21.794], [10.479, 6.982, 15.185], [5.167, 7.774, 21.6], [7.889, 7.786, 21.804], [2.386, 9.65, 17.722], [3.167, 2.262, 15.795], [6.808, 4.246, 18.132], [5.16, 4.278, 21.592], [2.306, 2.536, 23.604], [1.404, 1.022, 17.843], [5.299, 0.734, 19.379], [9.26, 2.508, 19.979], [2.72, 0.922, 14.449], [10.419, 7.798, 21.609], [1.937, 4.116, 13.676], [7.883, 4.288, 21.792], [3.751, 6.031, 22.075], [7.554, 2.533, 23.603], [9.001, 6.036, 22.088], [1.163, 4.285, 23.182], [2.577, 6.274, 18.061], [5.166, 0.775, 21.597], [1.283, 9.573, 19.444], [5.116, 6.024, 23.554], [5.157, 7.938, 19.472], [10.256, 3.949, 15.114], [10.489, 7.892, 19.42], [8.068, 5.887, 18.337], [5.112, 2.532, 23.551], [9.041, 0.844, 17.994], [8.884, 7.791, 18.037], [1.169, 7.786, 23.192], [1.163, 0.785, 23.186], [4.378, 3.364, 17.752], [3.752, 9.532, 22.08], [7.558, 6.03, 23.613], [8.996, 2.537, 22.078], [6.453, 6.411, 19.324], [10.368, 9.544, 23.572], [3.747, 2.532, 22.074], [3.967, 5.906, 19.694], [9.242, 6.028, 19.976], [6.497, 2.428, 19.849], [7.929, 2.561, 18.421], [9.3, 9.569, 19.944], [6.409, 4.281, 23.18], [0.051, 0.779, 19.459], [9.005, 9.537, 22.092], [2.637, 7.784, 21.797], [5.256, 4.153, 19.419], [4.058, 8.389, 14.95], [6.711, 9.113, 16.165], [6.085, 3.241, 15.489], [4.985, 2.124, 16.364], [5.528, 9.372, 14.831], [6.822, 4.295, 11.815], [3.873, 6.581, 14.926], [0.232, 8.835, 15.001], [7.088, 6.936, 11.924], [6.119, 9.097, 13.101], [8.169, 5.259, 13.891], [3.884, 0.702, 17.909], [4.805, 0.553, 15.05], [1.817, 9.834, 15.599], [1.891, 4.184, 18.143], [9.436, 5.558, 15.231], [2.962, 5.823, 16.214], [5.478, 6.06, 14.371], [8.184, 5.582, 12.088], [6.434, 1.306, 17.551], [2.612, 2.45, 18.367], [0.91, 1.741, 14.054], [6.605, 4.92, 15.082], [9.368, 4.206, 18.061], [1.238, 7.848, 17.664]]}, "structure_after_r2SCAN": {"cell_angstrom": [10.5, 10.5, 29.0], "elements": "O Si O O O O O O Si Si O O O Si O O O Si O O Si O O O Si Si O Si Si Si Si O O O O O O Si Si O Si O Si O O O O O Si Si O O O Si O O O Si O O Si O Si O O Si Si O O O O O Hf O O O Hf O O O O O O O O O Hf O Hf O O O O O O O Hf O O O O O Hf O Hf O O O Hf O Hf Hf Hf O O O Hf O Hf Hf O O O Hf Hf O Hf O Hf O O Hf O O O Hf O Hf Hf Hf O Hf O O O Ti Ti O Ga Ti O O O O O O O Ti O O Ti O Ti O Ga O O", "tags": "11000011000111110101000110110001100010001001010111000100100101010110100021211122221122221212212211122111121222221212111121122122212211111212211111111111111111111111111", "positions_angstrom": [[7.545, 6.026, 15.91], [0.758, 1.182, 9.445], [7.84, 9.416, 5.853], [8.157, 5.403, 7.643], [1.144, 0.239, 6.1], [3.814, 4.537, 5.84], [6.459, 8.816, 10.396], [6.686, 0.91, 9.913], [5.002, 1.686, 6.376], [2.759, 5.348, 6.803], [5.724, 2.92, 5.63], [3.284, 1.378, 12.276], [4.295, 10.328, 10.13], [3.114, 0.2, 11.21], [5.32, 5.592, 10.149], [4.448, 7.619, 11.527], [7.448, 3.324, 9.151], [0.422, 3.261, 13.712], [1.737, 1.59, 8.222], [2.676, 6.512, 12.981], [8.158, 5.497, 6.015], [0.932, 2.723, 5.902], [3.029, 6.828, 6.222], [9.391, 4.752, 10.104], [0.051, 7.926, 11.713], [9.995, 9.21, 8.906], [9.841, 8.663, 10.427], [0.133, 3.951, 10.901], [6.322, 9.556, 6.419], [4.019, 7.942, 6.837], [8.679, 4.283, 8.693], [10.005, 3.7, 12.378], [1.591, 7.698, 11.11], [1.177, 5.092, 6.702], [6.14, 9.698, 8.037], [0.122, 8.522, 5.857], [9.318, 9.542, 15.777], [4.744, 5.787, 8.699], [5.435, 4.437, 6.084], [9.903, 0.354, 8.955], [5.32, 4.304, 11.163], [5.652, 0.36, 5.759], [0.051, 3.935, 6.48], [3.984, 4.432, 12.068], [9.838, 3.474, 7.875], [5.098, 2.995, 10.239], [8.956, 8.503, 7.893], [1.688, 0.296, 10.431], [2.932, 7.872, 11.993], [6.193, 2.309, 9.278], [4.578, 7.365, 8.274], [5.369, 8.294, 6.005], [9.338, 4.465, 5.526], [6.018, 8.074, 11.757], [8.583, 6.984, 5.615], [2.973, 9.179, 6.747], [0.334, 2.533, 10.208], [1.333, 9.26, 6.704], [5.412, 1.902, 7.921], [1.522, 4.788, 11.048], [9.041, 8.372, 6.271], [2.912, 9.472, 12.357], [1.845, 1.586, 6.602], [9.794, 6.516, 11.98], [5.596, 4.886, 7.646], [2.495, 4.933, 12.358], [5.847, 10.055, 9.597], [3.397, 1.702, 6.193], [0.136, 8.671, 13.177], [3.217, 5.222, 8.386], [0.969, 8.95, 8.26], [6.674, 5.241, 5.386], [5.956, 8.034, 22.706], [3.57, 9.871, 19.494], [9.912, 6.295, 23.079], [0.754, 6.417, 19.126], [7.783, 9.879, 17.297], [0.893, 2.77, 19.368], [1.854, 9.791, 23.126], [4.659, 9.782, 23.075], [2.173, 4.536, 21.302], [9.953, 4.547, 21.116], [3.472, 8.206, 17.542], [3.501, 2.741, 19.484], [1.855, 6.285, 23.12], [7.429, 1.037, 21.315], [5.955, 1.034, 22.702], [7.101, 9.787, 23.132], [-0.113, 4.547, 19.045], [9.96, 1.038, 21.119], [6.092, 9.692, 18.719], [9.905, 2.798, 23.07], [2.178, 1.036, 21.311], [10.286, 6.761, 15.268], [4.71, 8.028, 21.117], [7.431, 8.041, 21.321], [2.172, 9.899, 17.49], [2.935, 2.366, 15.36], [6.483, 4.481, 17.734], [4.702, 4.533, 21.109], [1.849, 2.79, 23.121], [1.152, 1.262, 17.478], [4.962, 0.966, 18.966], [8.853, 2.863, 19.452], [2.545, 0.87, 14.126], [9.961, 8.052, 21.126], [1.793, 4.142, 13.546], [7.425, 4.542, 21.309], [3.293, 6.285, 21.592], [7.096, 2.787, 23.121], [8.543, 6.291, 21.605], [0.705, 4.539, 22.699], [2.219, 6.506, 17.632], [4.708, 1.03, 21.114], [0.848, 9.807, 19.061], [4.658, 6.278, 23.071], [4.787, 8.182, 19.036], [10.156, 3.758, 15.024], [10.113, 8.139, 18.98], [7.618, 6.19, 17.914], [4.654, 2.786, 23.068], [8.794, 1.176, 17.496], [8.509, 8.013, 17.717], [0.711, 8.041, 22.709], [0.706, 1.04, 22.704], [4.061, 3.558, 17.321], [3.294, 9.786, 21.598], [7.101, 6.284, 23.13], [8.538, 2.791, 21.596], [5.976, 6.587, 18.919], [9.911, 9.799, 23.09], [3.289, 2.787, 21.591], [3.517, 6.128, 19.268], [8.828, 6.179, 19.522], [6.11, 2.673, 19.395], [7.514, 2.78, 17.924], [8.844, 9.875, 19.407], [5.951, 4.535, 22.697], [-0.285, 1.08, 18.991], [8.547, 9.791, 21.61], [2.179, 8.039, 21.314], [4.883, 4.413, 18.964], [3.948, 8.423, 14.659], [6.476, 9.198, 15.998], [5.953, 3.299, 15.246], [4.682, 2.217, 15.962], [5.381, 9.452, 14.606], [6.769, 4.272, 11.842], [3.821, 6.614, 14.653], [0.15, 8.689, 15.109], [7.105, 6.892, 11.917], [6.128, 9.116, 12.978], [8.195, 5.052, 13.855], [3.636, 0.954, 17.448], [4.631, 0.635, 14.767], [1.698, 9.909, 15.417], [1.512, 4.443, 17.694], [9.303, 5.332, 15.454], [2.842, 5.915, 15.92], [5.347, 6.052, 13.982], [8.216, 5.51, 12.107], [6.182, 1.378, 17.215], [2.277, 2.742, 17.922], [0.791, 1.711, 13.691], [6.494, 4.957, 14.726], [9.104, 4.619, 17.389], [0.896, 8.133, 17.186]]}, "run_times": ["melt and quench of 2 cells with the learned potential PET-MAD, 64 runs (167 atoms): 2,525 to 5,817 s each on 4 vCPUs (AMD EPYC, Intel Xeon).", "r²SCAN relaxation, 128 runs (167 atoms): 104 to 1,191 s each on 16 vCPUs (AMD EPYC, Intel Xeon).", "HSE06 single point, 4 runs (167 atoms): 773 to 1,158 s each on 16 vCPUs (Intel Xeon)."]}